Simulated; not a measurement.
{"property": "segregation of a dopant, solute or vacancy to a planar fault", "host": "Re", "host_structure": "hcp", "fault": "I2 stacking fault on (0 0 0 1)", "guest": "Rh on a site of Re", "series": ["Guests on sites of Re at the I2 stacking fault on (0 0 0 1) in hcp Re"], "definition": "A segregation energy is that of the cell with the guest at a site, less that with it at the reference, 12.3 Å from the fault's middle. A negative one means that the fault binds the guest.", "method": "r²SCAN, with plane waves and PAW, in a fixed periodic cell of 144 sites, in which the faults lie 27 Å apart and the guest 9.6 Å from its images. The learned potential PET-MAD, which knows no charge, relaxed 15 starts, with the guest or its neighbours pushed off each site. r²SCAN relaxed every atom, from each ideal site, keeping each start's symmetry. The plane waves faded out smoothly about a cutoff of 450 eV, with Gaussian smearing of 0.2 eV, and energies are taken to zero width. It was relaxed on 4×4×1 k-points, and its energy is on 7×7×2. The DFT code's search for lower electronic states ran on each final structure, on the coarser mesh, and included magnetic ones. PBEsol and RPBE repeated the main sites as single points on r²SCAN's structures, at 360 and 360 eV. The structures were scaled by 0.997 for PBEsol and 1.009 for RPBE, which brings the pure host to that functional's own volume. There is no spin–orbit coupling, and no vibration or temperature. Neighbours are listed out to 3.34 Å, or to 1.22 times the nearest one's distance if that is more.", "known_errors": "No segregation energy has been checked directly. The changes that they imply in an intrinsic fault's energy missed their check against four measured alloys of Cu and Ag, with 5 to 10% of solute: all fell, as measured, but the median error was 75% (8 mJ/m²), and the three of Cu fell too far. Wider or longer cells, or denser k-meshes, moved the energies of ten substitutional solutes in nonmagnetic elemental metals by 0.005 eV (5%) on average, and at most by 0.02. Larger cells weren't tried in compounds. A search with three times the starts and no symmetry changed one of 13 cases drawn at random, none of them an interstitial, by over 0.01 eV. That was Ni in TiN, by 0.06, which can leave its site in several directions. A metal's expansion is an estimate, corrected by the finer mesh's stress and a guessed stiffness, and can differ by 0.05 Å from its relaxed structure's.", "segregation_energy_on_the_site_nearest_the_fault's_middle_eV": {"r2SCAN": 0.216, "PBEsol": 0.207, "RPBE": 0.193}, "agreement": "The methods agree on the sign. They span 0.023, or 11% of their mean size.", "lowest_site_near_the_fault": {"height_ang": -5.58, "segregation_energy_eV": {"r2SCAN": -0.012, "PBEsol": -0.008, "RPBE": -0.01}}, "sites": [{"height_ang": -1.11, "segregation_energy_eV": {"r2SCAN": 0.216, "PBEsol": 0.207, "RPBE": 0.193}, "r2SCAN": {"without_the_guest": {"stacking": "cubic", "neighbours_ang": "3 Re at 2.731, 9 Re at 2.759", "bader_charge_e": -0.03}, "neighbours_ang": "3 Re at 2.730, 3 Re at 2.741, 6 Re at 2.746", "move_off_the_site_ang": 0.01, "bader_charge_e": -0.49, "segregation_on_the_coarser_mesh_eV": 0.232}}, {"height_ang": -3.36, "segregation_energy_eV": {"r2SCAN": 0.095, "PBEsol": 0.094, "RPBE": 0.084}, "r2SCAN": {"without_the_guest": {"stacking": "hexagonal", "neighbours_ang": "3 Re at 2.728, 9 Re at 2.759", "bader_charge_e": 0.03}, "neighbours_ang": "3 Re at 2.707, 3 Re at 2.738, 6 Re at 2.758", "move_off_the_site_ang": 0.0, "bader_charge_e": -0.47, "segregation_on_the_coarser_mesh_eV": 0.107}}, {"height_ang": -5.58, "segregation_energy_eV": {"r2SCAN": -0.012, "PBEsol": -0.008, "RPBE": -0.01}, "r2SCAN": {"without_the_guest": {"stacking": "hexagonal", "neighbours_ang": "3 Re at 2.728, 3 Re at 2.749, 6 Re at 2.759", "bader_charge_e": 0.0}, "neighbours_ang": "3 Re at 2.714, 3 Re at 2.736, 6 Re at 2.752", "move_off_the_site_ang": 0.0, "bader_charge_e": -0.49, "segregation_on_the_coarser_mesh_eV": -0.002}}, {"height_ang": -10.04, "segregation_energy_eV": {"r2SCAN": 0.0}, "r2SCAN": {"without_the_guest": {"stacking": "hexagonal", "neighbours_ang": "3 Re at 2.735, 3 Re at 2.747, 6 Re at 2.759", "bader_charge_e": 0.0}, "neighbours_ang": "1 Re at 2.716, 3 Re at 2.723, 2 Re at 2.730, 6 Re at 2.752", "move_off_the_site_ang": 0.0, "bader_charge_e": -0.49, "segregation_on_the_coarser_mesh_eV": 0.006}}, {"height_ang": -12.28, "role": "the reference", "stands_at_eV": 0.0, "r2SCAN": {"without_the_guest": {"stacking": "hexagonal", "neighbours_ang": "3 Re at 2.735, 3 Re at 2.747, 6 Re at 2.759", "bader_charge_e": 0.0}, "neighbours_ang": "1 Re at 2.717, 3 Re at 2.723, 2 Re at 2.727, 6 Re at 2.753", "move_off_the_site_ang": 0.01, "bader_charge_e": -0.49}}], "change_in_the_fault's_energy_for_each_percent_of_those_sites_mJ_per_m2": {"about": "It's an estimate for dilute guests spread at random, with no segregation. One part sums the energies on the 6 atomic planes of Re nearest the fault, and is uncertain by about 0.7, from the reference alone. The other is from the clean fault's energies in the DFT code under biaxial strains of ±2%, as each per cent changes the lattice by −0.031%, taken as alike along all axes.", "r2SCAN": 14.6, "its_parts": {"from_the_sites": 14.5, "from_the_lattice": 0.1}}, "relaxation_volume_at_the_reference_from_the_cell's_pressure_r2SCAN_ang3": -1.4, "clean_fault_r2SCAN": {"energy_mJ_per_m2": 201, "expansion_along_the_normal_ang": 0.01, "volume_for_each_site_ang3": 14.71}, "perfect_crystal_r2SCAN": {"space_group": "P6_3/mmc (194)", "unstrained_cell_to_which_the_indices_refer": {"a_ang": 2.759, "b_ang": 2.759, "c_ang": 4.461, "alpha": 90.0, "beta": 90.0, "gamma": 120.0}, "bulk_modulus_at_fixed_shape_and_sites_GPa": 387}, "structures_r2SCAN": {"about": "The atoms are those nearest the guest, in Å from it, with z along the fault's normal.", "cell_ang": [[8.276, -4.778, 0.0], [0.0, 9.557, 0.0], [-1.379, -0.796, 26.776]], "at_a_height_of_-1.11_ang": ["Rh 0.000 0.000 0.000", "Re 0.001 -1.583 2.223", "Re -1.370 0.792 2.223", "Re 1.373 0.793 2.223", "Re -1.373 -0.793 -2.233", "Re 0.003 1.590 -2.234", "Re 1.378 -0.792 -2.234", "Re 1.370 2.380 0.003", "Re 2.746 -0.004 0.003", "Re -1.377 -2.376 0.003", "Re 1.375 -2.376 0.004", "Re -2.746 -0.004 0.003", "Re -1.370 2.379 0.004", "Re -2.764 -1.596 2.233", "Re 2.766 -1.595 2.233", "Re 0.001 3.193 2.233", "Re 0.003 -3.197 -2.234", "Re -2.767 1.601 -2.234", "Re 2.773 1.601 -2.234", "Re -0.002 -0.001 -4.482", "Re -1.382 -0.798 4.474", "Re -0.002 1.593 4.480", "Re 1.379 -0.799 4.480", "Re -1.382 -3.978 2.230", "Re 1.382 -3.978 2.230", "Re -4.136 0.793 2.230", "Re -2.754 3.186 2.230", "Re -1.375 3.984 -2.234", "Re 2.762 -3.183 -2.234", "Re 4.140 -0.796 -2.234"], "at_the_reference": ["Rh 0.000 0.000 0.000", "Re 1.369 0.790 -2.210", "Re 1.371 0.791 2.214", "Re -0.005 -1.591 -2.210", "Re -1.380 0.791 -2.210", "Re -0.005 -1.592 2.215", "Re -1.381 0.792 2.215", "Re 1.358 -2.394 -0.005", "Re -1.394 2.373 -0.005", "Re -1.356 -2.396 -0.005", "Re -2.753 0.023 -0.005", "Re 1.397 2.373 -0.005", "Re 2.754 0.023 -0.005", "Re 2.762 -1.600 -2.231", "Re -0.005 3.192 -2.231", "Re 2.761 -1.600 2.234", "Re -0.005 3.191 2.234", "Re -2.772 -1.600 2.234", "Re -2.773 -1.601 -2.231", "Re -0.001 0.000 4.477", "Re 0.000 0.000 -4.496", "Re 2.750 3.180 -2.226", "Re 4.129 0.791 -2.226", "Re 1.373 -3.981 -2.227", "Re -2.761 3.180 -2.227", "Re 1.375 -3.981 2.229", "Re -2.760 3.181 2.229", "Re -4.127 -2.383 0.001", "Re 0.001 4.767 0.000", "Re 4.129 -2.383 0.000"]}, "run_times": ["r²SCAN relaxation of the perfect crystal, in the DFT code (2 atoms): 23 s on 8 vCPUs (AMD EPYC).", "r²SCAN relaxation of a fault, with single points of it and of the perfect crystal, in the DFT code (12 atoms): 305 s on 16 vCPUs (AMD EPYC).", "a search of a guest's sites and forms on the learned potential PET-MAD (144 atoms): 61 s on 16 vCPUs (AMD EPYC).", "r²SCAN runs of the wide cell without a guest, in the DFT code, 2 runs (144 atoms): 213 to 672 s each on 16 vCPUs (AMD EPYC, Intel Xeon).", "r²SCAN relaxation and single point of a guest at one site, in the DFT code, 5 runs (144 atoms): 2,246 to 7,651 s each on 16 vCPUs (AMD EPYC, Intel Xeon).", "PBEsol search for the perfect crystal's volume, in the DFT code (2 atoms): 11 s on 8 vCPUs (AMD EPYC).", "PBEsol single points on r²SCAN's structures, in the DFT code, 4 runs (144 atoms): 1,005 to 1,269 s each on 16 vCPUs (AMD EPYC, Intel Xeon, Intel Xeon 6975P-C).", "RPBE search for the perfect crystal's volume, in the DFT code (2 atoms): 14 s on 8 vCPUs (AMD EPYC).", "RPBE single points on r²SCAN's structures, in the DFT code, 4 runs (144 atoms): 1,396 to 2,078 s each on 16 vCPUs (AMD EPYC 9755, Intel Xeon 6975P-C, Intel Xeon Platinum 8488C)."]}